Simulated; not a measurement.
{"formula": "SrIn6Sn2", "space_group": "P-3m1", "property": "electric field gradients and quadrupole couplings", "method": {"name": "r²SCAN", "program": "dft", "known_error": "In our tests on 74 crystals, 83 quadrupole couplings of various elements lay typically 10% from the measured ones, and within 25% four times in five, though small ones can be far off."}, "notes": ["The gradients are for atoms at rest. Vzz is the tensor's principal value of largest size. A coupling is the size of eQVzz/h, for the isotope's tabulated quadrupole moment Q (Stone, IAEA, INDC(NDS)-0833, 2021). A site's number counts its element's sites in the structure's order.", "Spin–orbit coupling is left out, which can move the gradients at and beside In and Sn. In our tests it moved some heavy elements' by next to nothing, and Bi's in Bi₂Se₃ by over half.", "The remaining notes are on the crystal's structure and ground state.", "r²SCAN puts grey tin, the reference for Sn, about 0.1 eV per atom too far below white tin, the metal (against the real difference in Mehl et al., arXiv:2010.07168). So a metal's formation energy can be about 0.1 eV too high for each Sn atom, as our fit to measured intermetallics also finds, with a wide scatter. That changes its energy above the hull only where elemental Sn is a competing phase."], "caution": "Some of these results are doubtful; see the notes after them.", "structure": {"cell": {"a": 5.389, "c": 9.906}, "sites": [["Sr", "1a", 0, 0, 0], ["In", "2c", 0, 0, 0.3486], ["In", "2d", "1/3", "2/3", 0.1918], ["In", "2d", "1/3", "2/3", 0.5115], ["Sn", "2d", "1/3", "2/3", 0.813]], "relaxed_in": "r²SCAN", "starting_structure": "a calculated one from the Alexandria database"}, "values": {"sites": {"Sr": {"Vzz_1e21_V_per_m2": -2.03, "asymmetry": 0.0, "isotope": "87Sr", "quadrupole_coupling_size_MHz": 15.0, "highest_NQR_line_MHz": 2.5}, "In1": {"Vzz_1e21_V_per_m2": -8.48, "asymmetry": 0.0, "Vzz_axis": "along c (towards a neighbouring In)", "isotope": "115In", "quadrupole_coupling_size_MHz": 158, "highest_NQR_line_MHz": 26.4}, "In2": {"Vzz_1e21_V_per_m2": 7.32, "asymmetry": 0.0, "Vzz_axis": "along c (towards a neighbouring In)", "isotope": "115In", "quadrupole_coupling_size_MHz": 137, "highest_NQR_line_MHz": 22.8}, "In3": {"Vzz_1e21_V_per_m2": -7.78, "asymmetry": 0.0, "Vzz_axis": "along c (along its bonds to In and Sn)", "isotope": "115In", "quadrupole_coupling_size_MHz": 145, "highest_NQR_line_MHz": 24.2}, "Sn": {"Vzz_1e21_V_per_m2": -5.26, "asymmetry": 0.0}}}, "ground_state": {"method": "r²SCAN", "program": "dft", "energy_above_hull_meV_per_atom": 58, "magnetic_order": "none"}, "notes_on_the_results": {"notes": ["By Löwdin's projections, In1's p orbital along the axis of Vzz holds 0.64 electrons, and the two across it 0.50 each on average; In2's p orbital along the axis of Vzz holds 0.55 electrons, and the two across it 0.62 each on average; In3's p orbital along the axis of Vzz holds 0.66 electrons, and the two across it 0.58 each on average. These counts move charge from anions to cations, so they compare only between sites with like neighbours, and to about 0.03 electron. In our tests an imbalance of under 0.2 electron followed the gradient poorly.", "At Sr and Sn, a coarser mesh of k-points may change the gradient by up to a quarter, or by 0.04 × 10²¹ V/m² where it is small."]}, "run_times": {"this_property": ["r²SCAN single point with electric field gradients, 2 runs (9 atoms): 9 s (972 k-points) and 18 s (1,944 k-points) on 16 vCPUs (AMD EPYC).", "r²SCAN single point (9 atoms, 405 k-points): 24 s on 4 vCPUs (AMD EPYC).", "Together these used 8.8 vCPU-minutes."]}}